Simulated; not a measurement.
{"formula": "MgGa2GeN4", "space_group": "I-42m", "property": "orbital make-up of the electronic states", "method": {"name": "r²SCAN, with Löwdin's projections of the states", "program": "our DFT code", "known_error": "In our tests on 61 crystals, our DFT code and VASP agreed within 0.05 eV on a centre and 1 point on a share nine times in ten, but another choice of orbitals often changes a share by 10 to 60% of itself, and typically moves a centre by 0.1 eV, or by 0.3 for an early metal's d and 0.7 for a metal's p."}, "notes": ["Our DFT code projects the states on free atoms' orbitals, made orthogonal by Löwdin's method, and our own script averages over energy, so counts and shares are approximate.", "A shell's centre is the mean energy of the middle 80% of its filled states, over all its element's atoms, and its marks are the means around their 10% and 90% points. Its count includes its share of the bonds, so a formally empty shell has one too.", "What a shell has below the lowest energy that is counted, as in the 2s bands of N, O and F, is left out, so its count can be short.", "Energies are from the valence-band top, and states are counted down to −12 eV, or −17 for Ga 4s and Ge 4s. A shell may have gaps between its marks, so its centre is a mean and needn't be a level. Weight in a distant band can pull a mark far out, and the centre too.", "The shares of the highest filled and the lowest empty state are means over any states that are degenerate with them. Those within 0.3 eV can differ, since a flatter band nearby can outweigh that state.", "The remaining notes are on the crystal's structure and ground state.", "The gap in r²SCAN is typically 20 to 30% too narrow, by our tests."], "caution": "Some of these results are doubtful; see the notes after them.", "structure": {"cell": {"a": 4.574, "c": 8.815}, "sites": [["Mg", "2a", 0, 0, 0], ["Ga", "4d", 0, 0.5, 0.25], ["Ge", "2b", 0, 0, 0.5], ["N", "8i", 0.2319, 0.2319, 0.3742]], "relaxed_in": "r²SCAN", "starting_structure": "a calculated one from the Alexandria database"}, "values": {"filled_shells": {"Ga 4s": {"electrons_per_atom": 0.8, "centre_eV": -7.38, "lower_mark_eV": -15.3, "upper_mark_eV": -3.3}, "Ga 4p": {"electrons_per_atom": 1.0, "centre_eV": -3.09, "lower_mark_eV": -6.0, "upper_mark_eV": -1.3}, "Ge 4s": {"electrons_per_atom": 0.9, "centre_eV": -9.93, "lower_mark_eV": -16.2, "upper_mark_eV": -5.2}, "Ge 4p": {"electrons_per_atom": 1.2, "centre_eV": -3.72, "lower_mark_eV": -5.8, "upper_mark_eV": -1.8}, "N 2p": {"electrons_per_atom": 4.4, "centre_eV": -2.46, "lower_mark_eV": -5.8, "upper_mark_eV": -0.5}}, "shares_within_0.3_eV_of_the_valence_band_top_percent": {"N 2p": 94, "Ga 4p": 1, "the rest": 4}, "shares_within_0.3_eV_of_the_conduction_band_bottom_percent": {"Ga 4s": 25, "N 2p": 8, "Ge 4s": 8, "Ga 4p": 2, "the rest": 58}, "shares_of_the_highest_filled_state_percent": {"N 2p": 95, "Ga 4p": 1, "the rest": 4}, "shares_of_the_lowest_empty_state_percent": {"Ga 4s": 26, "Ge 4s": 8, "N 2p": 2, "the rest": 63}}, "ground_state": {"method": "r²SCAN", "program": "our DFT code", "energy_above_hull_meV_per_atom": 24, "magnetic_order": "none"}, "notes_on_the_results": {"notes": ["The rest of the states lies in shells that aren't named, such as most elements' outer s, or in no orbital, as between the atoms. At the conduction-band bottom it is so large that the named shells are a poor description. Most metals' empty p shells aren't projected on, so their neighbours' counts and shares take in part of that weight."]}, "run_times": {"this_property": ["Our DFT code, r²SCAN single point with density of states (8 atoms, 6×6×6 k-mesh, 14×14×14 k-mesh for the density of states): 8 s on 16 vCPUs (AMD EPYC)."]}}